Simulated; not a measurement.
{"formula": "Ca4PCl5", "space_group": "C2/m", "property": "refractive index and optical absorption", "method": {"name": "r²SCAN+rVV10 by independent particles, moved to HSE06's gap, without excitons, local fields, phonons or spin–orbit coupling", "program": "dft", "known_error": "In our tests on 54 crystals with direct gaps over 1.2 eV, it missed the refractive index measured below the gap by 3% on average, while Abbe numbers were about a quarter too high, and absorption near the edge was often only half the measured."}, "notes": ["The onsets share the error of HSE06's gap. In our tests on 150 semiconductors to which it gave 1 to 4 eV, HSE06 missed the measured gap by 0.3 eV on average, and was up to about 1 eV too narrow in ionic ones.", "Coordinates of k are in the reciprocal axes of the conventional cell.", "The remaining notes are on the crystal's structure and ground state.", "The gap of a halide in r²SCAN+rVV10 is typically 25 to 35% too narrow, by our tests."], "values": {"refractive_index_at_long_wavelengths": 1.89, "electronic_permittivity": 3.59, "refractive_index_at_589_nm": 1.98, "refractive_index_at_589_nm_by_polarisation": {"nearly perpendicular to the ab plane": 1.94, "at 7° from a": 1.97, "along b": 2.02}, "birefringence_at_long_wavelengths": 0.045, "birefringence_at_589_nm": 0.082, "abbe_number": 12, "onset_of_direct_absorption_at_1_per_μm_eV": 2.81, "onset_above_band_gap_eV": 0.03, "onset_of_direct_absorption_at_10_per_μm_eV": 3.91, "direct_absorption_at_589_nm_per_μm": 0, "efficiency_of_an_ideal_solar_cell_0.5_μm_thick_by_direct_absorption_percent": 6.6}, "structure": {"cell": {"a": 17.398, "b": 4.083, "c": 7.892, "beta": 107.23}, "sites": [["Ca", "4i", 0.1682, 0, 0.1199], ["Ca", "4i", 0.4976, 0, 0.7549], ["P", "2a", 0, 0, 0], ["Cl", "2c", 0, 0, 0.5], ["Cl", "4i", 0.3312, 0, 0.132], ["Cl", "4i", 0.3303, 0, 0.6511]], "relaxed_in": "r²SCAN+rVV10", "starting_structure": "a calculated one from the Alexandria database"}, "ground_state": {"method": "r²SCAN+rVV10", "program": "dft", "energy_above_hull_meV_per_atom": 19, "magnetic_order": "none"}, "notes_on_the_results": {"notes": ["Every transition is moved up by 0.59 eV, which makes the least direct gap 2.81 eV, as in HSE06. The band gap in HSE06 is 2.78 eV, and without phonons nothing is absorbed between the two.", "The transition across r²SCAN+rVV10's least direct gap, at the zone-boundary point k = (1, 0, 0), is allowed: its Kane energy 2|p|²/m is 1.02 eV, as a mean over polarisations.", "Some polarisation reaches 1 per μm at 2.81 eV, and at 3.70 eV all of them do, a spread of 0.89 eV. The first polarisation lies along b and the last perpendicular to the bc plane, 90° apart.", "Up to 10 eV, the mean ε₂, smoothed by 0.1 eV, has peaks of 2.8 at 4.4 eV, 2.4 at 6.0 eV and 3.9 at 8.5 eV.", "Sunlight (AM1.5G) offers 3.3 mA/cm² above the band gap of 2.78 eV, of which a film 500 nm thick on a mirror, with no reflection at its front, absorbs 2.9. With only the radiative loss of a perfect absorber with that gap, a film's efficiency would be 6.6%."]}, "run_times": {"this_property": ["HSE06 single point with band energies (10 atoms, 36 k-points, bands at 3 k-points): 13 s on 16 vCPUs (AMD EPYC).", "r²SCAN+rVV10 single point with independent-particle optics (10 atoms, 80 k-points, 109 bands, k·p interpolation between the k-points): 48 s on 4 vCPUs (AMD EPYC).", "r²SCAN+rVV10 single point with independent-particle optics (10 atoms, 80 k-points, 1 k-point for the optics, 39 empty bands): 24 s on 4 vCPUs (AMD EPYC).", "Together these used 8.3 vCPU-minutes."]}}